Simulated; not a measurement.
{"formula": "MgTiO3", "space_group": "R-3", "property": "point defect", "of": {"defect": "interstitial O"}, "method": {"name": "HSE06 supercell at one k-point, with the atoms held where r²SCAN left them after a search in PBEsol, and corrected for its size", "program": "VASP 6.6.1, with our DFT code for the band gap and the permittivities, and pydefect 0.10.1 for the correction", "known_error": "This sort of defect wasn't checked systematically, but donors' levels deeper than 0.1 eV were 0.3 eV from measured ones on average, and anion vacancies' 0.5 eV."}, "notes": ["Charges from +4 to −2 were calculated, in a supercell of 80 atoms whose images lie 10.1 Å apart. There, at one mean-value k-point, away from Γ, VASP relaxed 25 defect structures with PBEsol, and then, with r²SCAN, the best at each charge that the defect held. A relaxation stops, often at its first step in the second functional, once it is predicted to gain under 4 meV more in the first or 8 meV in the second, and that gain is counted. One that runs out of steps may have up to 50 meV left. The size correction (after Kumagai and Oba) uses a static permittivity of 12 to 21 by axis.", "Each charge's spin was chosen in PBEsol, at a k-point that splits degenerate levels, so a higher one may be the true one. Only its likeliest places were calculated, so a lower one may have been missed. Only the nearest neighbours are listed, so longer bonds may be left out.", "The remaining notes are on the crystal's structure and ground state.", "In a wide-gap oxide of Ti, V, Nb, Ta, Mo or W, the gap in r²SCAN is typically 0 to 15% below the measured edge of absorption, by our tests."], "caution": "Some of these results are doubtful; see the notes after them.", "structure": {"cell": {"a": 5.054, "c": 13.879}, "sites": [["Mg", "6c", 0, 0, 0.1454], ["Ti", "6c", 0, 0, 0.356], ["O", "18f", 0.0177, 0.3717, 0.92]], "relaxed_in": "r²SCAN", "starting_structure": "a measured one from the Crystallography Open Database"}, "values": {"host_band_gap_eV": 5.31, "stable_charges": [3, 2, 1, 0, -2], "transition_levels": [{"charges": "+3/+2", "above_valence_band_eV": 0.78, "below_conduction_band_eV": 4.53}, {"charges": "+2/+1", "above_valence_band_eV": 1.06, "below_conduction_band_eV": 4.25}, {"charges": "+1/0", "above_valence_band_eV": 1.26, "below_conduction_band_eV": 4.05}, {"charges": "0/-2", "above_valence_band_eV": 3.58, "below_conduction_band_eV": 1.73}]}, "ground_state": {"method": "r²SCAN", "program": "our DFT code", "energy_above_hull_meV_per_atom": 0, "magnetic_order": "none"}, "notes_on_the_results": {"notes": ["VASP then ran HSE06 on eight of the defect's structures and on the perfect cell, with the atoms held. Those are the states that were stable in r²SCAN or might become so, and the hybrid hasn't tested any other charge. The valence-band top is the perfect cell's highest level, moved by r²SCAN's step from its k-point to the true top, and the gap of 5.3 eV is HSE06's by our DFT code.", "As the Fermi level rises through the gap, the defect's charge goes from +3 to +2, then +1, then 0, then −2. (+3/+2) lies 0.78 eV above the valence-band top and 4.53 eV below the conduction-band bottom. (+2/+1) lies 1.06 eV above the valence-band top and 4.25 eV below the conduction-band bottom. (+1/0) lies 1.26 eV above the valence-band top and 4.05 eV below the conduction-band bottom. (0/−2) lies 3.58 eV above the valence-band top and 1.73 eV below the conduction-band bottom. It takes more than one electron at once (negative U), and there the charge −1 lies 0.33 eV higher.", "Counting from the valence-band top, the study from r²SCAN's energies, in the same gap, has (+4/+3) at 0.14 eV; (+3/+1) at 0.85 eV; (+1/0) at 1.37 eV; (0/−2) at 3.49 eV.", "At a charge of −2, it has 2 Ti at 1.99 to 2.02 Å, 2 Mg at 2.02 Å and 3 O at 2.16 to 2.29 Å, and one O atom has moved 0.7 Å away from it. At a charge of 0, it has 1 O at 1.50 Å, and one O atom has moved 0.7 Å away from it. At a charge of +1, with one unpaired electron and 85% of the atoms' spin on three O, it has 1 O at 1.39 Å. At a charge of +2, it has 2 O at 1.49 to 1.52 Å. At a charge of +3, with one unpaired electron and 74% of the atoms' spin on two O, it has 2 O at 1.43 Å.", "At a charge of 0, HSE06 leaves a force of 1.6 eV/Å, net of any in the perfect cell, on an atom, so that state might gain up to some tenths of an eV by relaxing.", "The charge +1 is stable by only 0.10 eV, which is within this method's error, so it may not be stable at all. In the study in r²SCAN, the last hole at a charge of +2 is bound hardly more deeply, if at all, than one that traps itself in the perfect crystal, which gains 0.70 eV with its self-interaction avoided. So it may belong or pass to the host, and that charge may not be stable. In such a compound of Ti, HSE06's gap may be too wide as well as too narrow, and the levels' depths err with it."]}, "run_times": {"this_property": ["Our DFT code, r²SCAN single point (10 atoms, 98 k-points): 4 s on 4 vCPUs (AMD EPYC).", "Our DFT code, HSE06 single point with band energies (10 atoms, 4×4×4 k-mesh, bands at 4 k-points): 26 s on 16 vCPUs (AMD EPYC).", "Our DFT code, r²SCAN single point with band energies (10 atoms, 6×6×6 k-mesh, bands at 4 k-points): 7 s on 4 vCPUs (AMD EPYC).", "Our DFT code, r²SCAN DFPT Γ-point phonons, permittivity and Born charges with their ground state (10 atoms, 98 k-points, 98-point k-mesh for the density and further k-points of its own for the field's response): 7 s on 16 vCPUs (AMD EPYC).", "pydefect, finite-size charge corrections, 39 runs: 2 to 4 s each on 4 vCPUs, summing to 95 s.", "Its runs, timed or not, include those on the perfect crystal, and the semilocal search for the defect's structures."]}}